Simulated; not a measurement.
{"formula": "CeZn2", "space_group": "Imma", "property": "a calculation that gave no result", "of": {"calculation": "magnetocrystalline anisotropy", "settings": {"functional": "r2SCAN", "self-consistent": false}}, "method": {"name": "magnetocrystalline anisotropy, for the crystal as relaxed in r²SCAN", "program": "dft"}, "notes": ["The remaining notes are on the crystal's structure and ground state.", "r²SCAN leaves the 4f electron of trivalent Ce at the Fermi level, which can make an insulator a metal. A partly filled 4f shell has several states in r²SCAN, and a calculation can end in one that is up to 0.1 eV per atom above the lowest.", "r²SCAN can give a metal moments that are too large, or that the real one lacks, and can choose the wrong order."], "caution": "The crystal's structure or ground state is in some doubt; see the notes after the results.", "structure": {"cell": {"a": 4.617, "b": 7.463, "c": 7.379}, "sites": [["Ce", "4e", 0, 0.25, 0.0453], ["Zn", "8h", 0, 0.0633, 0.6638]], "relaxed_in": "r²SCAN", "starting_structure": "a measured one from the Crystallography Open Database"}, "ground_state": {"method": "r²SCAN", "program": "dft", "energy_above_hull_meV_per_atom": 0, "magnetic_order": "antiferromagnetic", "kind_of_order_is_decided_in_this_method": false}, "notes_on_the_results": {"notes": ["The anisotropy is not settled, since the spins' response to spin–orbit coupling could not be solved.", "The remaining notes are on the crystal's structure and ground state.", "The magnetic order is undecided, since the lowest states are too close to rank with confidence.", "In its magnetic order, a distortion strains the crystal by up to 0.3%, which is averaged out in the structure that is given."]}, "run_times": {"this_calculation": ["r²SCAN single point with force-theorem magnetic anisotropy, stopped by an error (12 atoms, 192 k-points, spin-polarised): 4.5 min on 16 vCPUs (AMD EPYC)."]}}